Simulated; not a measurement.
{"series": "The I2 stacking fault on (0 0 0 1) in wurtzite ZnO, by free carriers", "what_changes": "the free carriers", "about": "These values are gathered from the members' own records, and the series may have further members that aren't given here. A pair of members is compared in the methods that have both. The methods disagree on it if two put it in opposite orders, each by more than any stated margin, and it's otherwise too close to tell if one is within that margin. Signs are counted likewise. A percentage is null where the mean size is within the margin. Agreement between methods doesn't show that they're right.", "quantities": [{"quantity": "the fault's energy, in mJ/m²", "methods_and_checks": [{"for": ["10×10²⁰ free electrons per cm³", "2×10²⁰ free electrons per cm³", "2×10²⁰ free holes per cm³", "10×10²⁰ free holes per cm³"], "about": "r²SCAN relaxed a member in the DFT code, with plane waves and PAW, and any other functional is a single point on that structure, scaled to its own volume but for HSE06 and TASK. The carriers have a uniform background of opposite charge in place of dopants, in the neutral crystal's lattice. The smearing weakens their binding, and a deep level can draw only on the carriers of this short cell. Against measured intrinsic, I2 and single Shockley faults in 20 semiconductors, the median error was 10% (6 mJ/m²) in r²SCAN, 11% in HSE06, 18% in PBEsol and 29% in LDA. r²SCAN missed by a factor of 1.7 to 4.6 in ZnO, where it was low, and in GaN, InN, BeO, ZnS and ZnSe, where it was high. Other stackings' energies weren't checked. The effect of strain or of carriers hasn't been checked against measurements."}, {"for": ["none"], "about": "r²SCAN relaxed a member in the DFT code, with plane waves and PAW, and any other functional is a single point on that structure, scaled to its own volume but for HSE06 and TASK. Against measured intrinsic, I2 and single Shockley faults in 20 semiconductors, the median error was 10% (6 mJ/m²) in r²SCAN, 11% in HSE06, 18% in PBEsol and 29% in LDA. r²SCAN missed by a factor of 1.7 to 4.6 in ZnO, where it was low, and in GaN, InN, BeO, ZnS and ZnSe, where it was high. Other stackings' energies weren't checked."}], "members": [{"member": "10×10²⁰ free electrons per cm³", "note": "In HSE06 the DFT code warned of excitonic_instability. That is a numerical caution on a cell with little or no gap, and not a finding.", "r2SCAN": 57.7, "HSE06": 71.0, "PBEsol": 43.9, "LDA": 41.4}, {"member": "2×10²⁰ free electrons per cm³", "r2SCAN": 65.8, "HSE06": 79.0, "PBEsol": 51.2, "LDA": 49.0}, {"member": "none", "r2SCAN": 68.4, "HSE06": 81.9, "PBEsol": 53.6, "LDA": 51.5}, {"member": "2×10²⁰ free holes per cm³", "r2SCAN": 67.8, "HSE06": 81.2, "PBEsol": 53.2, "LDA": 51.3}, {"member": "10×10²⁰ free holes per cm³", "note": "In HSE06 the DFT code warned of excitonic_instability. That is a numerical caution on a cell with little or no gap, and not a finding.", "r2SCAN": 67.2, "HSE06": 80.3, "PBEsol": 52.6, "LDA": 50.7}], "agreement": {"margin": 2.0, "all methods": {"on_each_member's_sign": {"agree": 5, "disagree": 0}, "on_each_pair's_order": {"agree": 5, "disagree": 0, "too_close_to_tell": 5}}, "HSE06 against r2SCAN": {"on_each_member's_sign": {"agree": 5, "disagree": 0}, "on_each_pair's_order": {"agree": 5, "disagree": 0, "too_close_to_tell": 5}, "mean_difference": 13.3, "mean_absolute_difference_as_percent_of_the_mean_size": 20.3, "mean_absolute_difference_in_changes_between_members_as_percent_of_their_mean_size": 4.3}, "PBEsol against r2SCAN": {"on_each_member's_sign": {"agree": 5, "disagree": 0}, "on_each_pair's_order": {"agree": 5, "disagree": 0, "too_close_to_tell": 5}, "mean_difference": -14.5, "mean_absolute_difference_as_percent_of_the_mean_size": 22.1, "mean_absolute_difference_in_changes_between_members_as_percent_of_their_mean_size": 8.5}, "LDA against r2SCAN": {"on_each_member's_sign": {"agree": 5, "disagree": 0}, "on_each_pair's_order": {"agree": 5, "disagree": 0, "too_close_to_tell": 5}, "mean_difference": -16.6, "mean_absolute_difference_as_percent_of_the_mean_size": 25.4, "mean_absolute_difference_in_changes_between_members_as_percent_of_their_mean_size": 6.4}}}]}